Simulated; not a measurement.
{"formula": "Ba2BiV3O11", "space_group": "P2_1/c", "property": "relaxed structure and formation energy", "method": {"name": "r²SCAN", "program": "dft", "known_error": "On oxides and halides in our tests, it missed measured formation enthalpies by 0.07 eV per atom and volumes by 1% on average. Its competing phases and elements may have used any of our builds. Put on one zero, their energies agreed within 0.13 meV per atom in nine of ten, but about one magnetic run in fifty ended in another state."}, "notes": ["The values with spin–orbit coupling rest on a further run, with no atom moved. All the others leave it out. In our tests on four compounds of Pb, formation energies lay 0.12 eV per atom below measured enthalpies on average without the coupling, and 0.03 below with it.", "The hull is built from a list of measured and predicted phases of these elements, in the same method. Most of those were relaxed by a learned potential and then loosely by DFT, which in a few left the potential's cell as it was.", "In our tests the cohesive energies of 22 transition metals missed by 0.4 eV per atom on average, and a compound carries its elements' errors in proportion.", "Without spin–orbit coupling, which lowers free atoms of Tl, Pb, Bi and Po, the cohesive energy is too high.", "A label such as Ba1 counts that element's sites, in the structure's order.", "The formation energy is relative to bcc Ba, rhombohedral Bi, bcc V and O₂ molecules.", "The relaxed crystal is itself among the listed phases, one from the Materials Project.", "With spin–orbit coupling a gap in r²SCAN is usually too narrow, so it needn't be nearer the real one than the gap without."], "caution": "Some of these results are doubtful; see the notes after them.", "values": {"formation_energy_eV_per_atom": -2.733, "energy_above_hull_meV_per_atom": 0, "cohesive_energy_eV_per_atom": 5.77, "band_gap_eV": 3.51, "gap_is_direct": false, "least_direct_gap_eV": 3.54, "density_g_per_cm3": 5.12, "volume_Å3_per_atom": 15.49, "magnetic_order": "none", "formation_energy_with_spin_orbit_eV_per_atom": -2.701, "band_gap_with_spin_orbit_eV": 3.38, "least_direct_gap_with_spin_orbit_eV": 3.4, "dimensions_of_bonding": 3, "is_polar": false, "nearest_neighbours_Å": {"V–O": 1.66, "Bi–O": 2.23, "Ba–O": 2.76}, "neighbours": {"Ba1": "11 O at 2.78 to 3.14 Å", "Ba2": "10 O at 2.76 to 3.34 Å [2 more O at 3.50 to 3.53 Å]", "Bi": "7 O (4 at 2.23 to 2.30 and 3 at 2.58 to 2.96 Å) [1 more O at 3.08 Å]", "V1, V2 and V3": "4 O at 1.66 to 1.80 Å [VO₄ tetrahedron, angles 107 to 117°]", "O1, O2, O3 and O4": "1 V at 1.66 to 1.67 Å and 3 Ba at 2.76 to 3.02 Å", "O5": "2 V at 1.79 and 1.80 Å (167° apart) and 2 Ba at 3.13 and 3.14 Å", "O6": "1 V at 1.66 Å and 2 Ba at 2.84 and 2.87 Å", "O7 and O8": "1 V at 1.71 Å, 1 Bi at 2.28 to 2.30 Å (V–O–Bi 143 to 146°) and 1 Ba at 2.97 to 3.01 Å", "O9": "1 V at 1.67 Å, 1 Ba at 2.76 Å and 1 Bi at 2.96 Å", "O10 and O11": "1 V at 1.77 Å, 2 Bi (1 at 2.23 to 2.25 and 1 at 2.58 to 2.67 Å) and 1 Ba at 3.27 to 3.34 Å"}, "shortest_distances_of_other_pairs_Å": {"Bi–V": 3.48, "Ba–V": 3.53, "V–V": 3.57, "Bi–Bi": 3.89}, "lowest_mixture_of_other_formulas": [{"formula": "Ba2V2O7", "space_group": "P-1", "share_of_atoms": 0.647, "formation_energy_eV_per_atom": -3.049, "structure_is_from": "the Materials Project"}, {"formula": "BiVO4", "space_group": "I4_1/a", "share_of_atoms": 0.353, "formation_energy_eV_per_atom": -2.116, "structure_is_from": "the Materials Project"}], "energy_above_that_mixture_meV_per_atom": -13}, "measured": ["Measured: volume 15.39 Å³/atom (diffraction)."], "structure": {"cell": {"a": 12.347, "b": 7.745, "c": 11.315, "beta": 103.21}, "sites": [["Ba", "4e", 0.0544, 0.2491, 0.39], ["Ba", "4e", 0.2692, 0.729, 0.9432], ["Bi", "4e", 0.4975, 0.5014, 0.7311], ["V", "4e", 0.1818, 0.0197, 0.1749], ["V", "4e", 0.1863, 0.0195, 0.6699], ["V", "4e", 0.4018, 0.2454, 0.4759], ["O", "4e", 0.1058, 0.556, 0.7683], ["O", "4e", 0.1117, 0.5607, 0.0396], ["O", "4e", 0.1242, 0.555, 0.5366], ["O", "4e", 0.1312, 0.5577, 0.2802], ["O", "4e", 0.1671, 0.2498, 0.6679], ["O", "4e", 0.2824, 0.1375, 0.4465], ["O", "4e", 0.3134, 0.5596, 0.723], ["O", "4e", 0.3193, 0.5535, 0.187], ["O", "4e", 0.378, 0.0422, 0.9743], ["O", "4e", 0.481, 0.2037, 0.3667], ["O", "4e", 0.4861, 0.1957, 0.6205]], "relaxed_in": "r²SCAN", "before_relaxation": {"source": "a calculated one from the Materials Project", "space_group": "P2_1/c", "cell": {"a": 12.563, "b": 7.845, "c": 11.55, "beta": 103.26}, "sites": [["Ba", "4e", 0.0544, 0.2487, 0.3895], ["Ba", "4e", 0.2674, 0.7287, 0.9419], ["Bi", "4e", 0.4982, 0.5026, 0.7325], ["V", "4e", 0.1827, 0.0204, 0.1741], ["V", "4e", 0.1863, 0.0186, 0.6697], ["V", "4e", 0.4032, 0.2475, 0.4757], ["O", "4e", 0.1063, 0.5563, 0.7674], ["O", "4e", 0.1114, 0.562, 0.039], ["O", "4e", 0.1249, 0.5539, 0.5355], ["O", "4e", 0.1304, 0.559, 0.2798], ["O", "4e", 0.1667, 0.249, 0.6676], ["O", "4e", 0.2839, 0.1372, 0.4462], ["O", "4e", 0.3149, 0.5577, 0.7221], ["O", "4e", 0.3197, 0.5533, 0.1874], ["O", "4e", 0.3781, 0.0388, 0.972], ["O", "4e", 0.4827, 0.2058, 0.3668], ["O", "4e", 0.4866, 0.2004, 0.6214]]}}, "notes_on_the_results": {"notes": ["DFT reaches this structure both by itself and after a learned potential has taken the relaxation's first steps. No distortion of lower symmetry was looked for, except any that an order of spins or orbitals brings, so the crystal may be unstable against one.", "Through its 11 O, Ba1 shares a face with 1 Ba, edges with 7 Ba and 6 V, and corners with 2 Ba and 1 V. Through its 10 O, Ba2 shares a face with 1 Ba, edges with 3 Ba, 3 Bi and 3 V, and corners with 1 Bi and 4 V. Through its 7 O, Bi shares edges with 3 Ba, 2 Bi and 1 V, and corners with 1 Ba and 5 V. Through their 4 O, V1 and V2 each share edges with 4 Ba, and corners with 1 Ba, 1 Bi and 1 V (V–O–V 167°). Through its 4 O, V3 shares edges with 1 Ba and 1 Bi, and corners with 3 Ba and 3 Bi.", "Another structure of this formula, a measured one (COD 2002620) in space group P2_1/c too but with its atoms arranged differently, lies 14 meV per atom above the crystal.", "No moments survive from a start with parallel spins.", "The band gap is indirect, from a point near k = (0, 0.28, 0) to the zone-boundary point k = (0, 0.5, 0). At their nearest, the two edges' k-points lie 0.18 Å⁻¹ apart. The least direct gap lies at a point near k = (0, 0.33, 0). Here k is in the reciprocal axes of the conventional cell.", "Its band edges weren't searched for again with spin–orbit coupling, so its gap with that may be too wide.", "Without spin–orbit coupling, a wide gap in r²SCAN of an oxide of Bi is typically within about 10% of the measured edge of absorption."]}, "run_times": {"relaxation_and_ground_state": ["The learned potential PET-OMat, first guess at the structure, which DFT may not use (68 atoms): 22 s on 4 vCPUs (AMD EPYC).", "r²SCAN single point, 4 runs (68 atoms): from 12 s (8 k-points) to 32 s (36 k-points) on 16 vCPUs (AMD EPYC), summing to 97 s.", "r²SCAN relaxation, 2 runs (68 atoms): 22 s (8 k-points, 7 steps) and 35 s (12 k-points, 9 steps) on 16 vCPUs (AMD EPYC).", "r²SCAN single point with band energies, 3 runs (68 atoms, 12 k-points): from 31 s (bands at 15 k-points) to 65 s (bands at 57 k-points) on 16 vCPUs (AMD EPYC), summing to 2.3 min.", "r²SCAN+SOC single point with band energies (68 atoms, 8 k-points, bands at 15 k-points): 1.8 min on 16 vCPUs (AMD EPYC).", "Together these used 1.8 vCPU-hours."]}}